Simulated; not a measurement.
{"formula": "Sr8Pd2In", "space_group": "C2/m", "property": "Bader charges", "method": {"name": "r²SCAN, with Bader's analysis of the density", "program": "our DFT code", "known_error": "In our tests on over 100 crystals, our DFT code's and VASP's mean charges of an element differed by 0.01 e in the median, and by about 0.3 e at most, in perchlorates, where our DFT code's match a calculation with all the electrons."}, "notes": ["Sites are numbered by element in the order of the structure's list, and are given only where an element's atoms differ by 0.05 e or more.", "A Bader charge is not an oxidation state: in a salt it's usually smaller, and in an alloy it also counts how the atoms share the space.", "Our own script averages the atoms' charges, and gives any maximum of the density on a bond between two like atoms of a non-metal or metalloid to those atoms.", "Electrons between the atoms, as in an electride, count as an atom's unless the density has a maximum there."], "values": {"mean_charges_e": {"Sr": 0.98, "Pd": -2.6, "In": -2.67}, "charges_of_unlike_sites_e": {"Sr1": 1.07, "Sr2": 1.02, "Sr3": 0.92}, "mean_basin_volumes_Å3": {"Sr": 29.6, "Pd": 56.2, "In": 76.8}}, "structure": {"cell": {"a": 9.875, "b": 14.444, "c": 6.141, "beta": 103.46}, "sites": [["Sr", "4g", 0, 0.2434, 0], ["Sr", "4i", 0.3743, 0, 0.2005], ["Sr", "8j", 0.1939, 0.1324, 0.5824], ["Pd", "4h", 0, 0.3133, 0.5], ["In", "2a", 0, 0, 0]], "relaxed_in": "r²SCAN", "starting_structure": "a calculated one from the Alexandria database"}, "ground_state": {"method": "r²SCAN", "program": "our DFT code", "energy_above_hull_meV_per_atom": 91, "magnetic_order": "none"}, "run_times": {"this_property": ["Our DFT code, r²SCAN single point with Bader charges (11 atoms, 216 k-points): 17 s on 16 vCPUs (AMD EPYC)."]}}